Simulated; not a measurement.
{"formula": "CsRb2CoCl5", "space_group": "I4/mcm", "property": "Bader charges", "method": {"name": "r²SCAN+U+rVV10 (U = 2.3 eV on Co), with Bader's analysis of the density", "program": "our DFT code", "known_error": "In our tests on over 100 crystals, our DFT code's and VASP's mean charges of an element differed by 0.01 e in the median, and by about 0.3 e at most, in perchlorates, where our DFT code's match a calculation with all the electrons."}, "notes": ["Sites are numbered by element in the order of the structure's list, and are given only where an element's atoms differ by 0.05 e or more.", "A Bader charge is not an oxidation state: in a salt it's usually smaller, and in an alloy it also counts how the atoms share the space.", "Our own script averages the atoms' charges, and gives any maximum of the density on a bond between two like atoms of a non-metal or metalloid to those atoms.", "The remaining notes are on the crystal's structure and ground state.", "In our tests on five chlorides and bromides, the gap in r²SCAN with a U was up to 1.5 eV too narrow.", "r²SCAN+U+rVV10 can choose the wrong magnetic order, or give one to a crystal that really has none."], "caution": "The crystal's structure or ground state is in some doubt; see the notes after the results.", "values": {"mean_charges_e": {"Cs": 0.87, "Rb": 0.86, "Co": 1.2, "Cl": -0.76}, "charges_of_unlike_sites_e": {"Cl1": -0.85, "Cl2": -0.74}, "mean_basin_volumes_Å3": {"Cs": 37.3, "Rb": 26.9, "Co": 12.8, "Cl": 33.9}}, "structure": {"cell": {"a": 8.762, "c": 14.239}, "sites": [["Cs", "4a", 0, 0, 0.25], ["Rb", "8h", 0.1616, 0.6616, 0], ["Co", "4b", 0, 0.5, 0.25], ["Cl", "4c", 0, 0, 0], ["Cl", "16l", 0.1434, 0.6434, 0.349]], "relaxed_in": "r²SCAN+U+rVV10 (U = 2.3 eV on Co)", "starting_structure": "a calculated one from the Alexandria database"}, "ground_state": {"method": "r²SCAN+U+rVV10", "program": "our DFT code", "energy_above_hull_meV_per_atom": 0, "magnetic_order": "antiferromagnetic", "kind_of_order_is_decided_in_this_method": false}, "notes_on_the_results": {"notes": ["The remaining notes are on the crystal's structure and ground state.", "The magnetic order is undecided, since the lowest states are too close to rank with confidence.", "The gap depends on the order: in r²SCAN+U+rVV10 and on the same k-points, another state, with a net moment of 3.0 μB per formula unit, has a gap that is 0.11 eV narrower."]}, "run_times": {"this_property": ["Our DFT code, r²SCAN+U+rVV10 single point with Bader charges (18 atoms, 75 k-points, spin-polarised): 52 s on 16 vCPUs (Intel Xeon)."]}}